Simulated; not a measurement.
{"formula": "Cs2NpO2S2", "space_group": "C2/m", "property": "Mössbauer parameters", "of": {"nucleus": "237Np"}, "method": {"name": "r²SCAN+rVV10", "program": "dft", "known_error": "In our tests its isomer shifts missed 6 measured ones by 6 mm/s on average, of a range of 92."}, "notes": ["The parameters are for atoms at rest. They are calculated with harder PAW data than usual. Velocities are for the γ ray of 59.54 keV. The coupling is eQVzz, for the ground level's tabulated quadrupole moment Q of +3886 mb (Stone, IAEA, INDC(NDS)-0833, 2021).", "The isomer shift is against NpAl₂, from the density at the nucleus by a straight line that is fitted to the measured shifts of 6 sites. So few sites, of which only one is in a metal, make the known error itself unsure. The one of Np(VI) was missed by 16 mm/s when it was left out of the fit. We haven't compared this nucleus's calculated couplings with measured ones.", "Spin–orbit coupling is left out, which can move the gradients at and beside Np. In our tests it moved some heavy elements' by next to nothing, and Bi's in Bi₂Se₃ by over half.", "The gradients are those of the magnetic state, whose order, uneven filling of the orbitals or slight distortion can give a site a gradient or an asymmetry that the structure's symmetry forbids.", "The remaining notes are on the crystal's structure and ground state.", "A partly filled 5f shell has several states in r²SCAN, and a calculation can end in one that is up to 0.1 eV per atom above the lowest, with another gap and another ranking of the magnetic orders.", "The ground state's moments on neptunium are the spins alone, without the orbital moments that spin–orbit coupling brings. The real moments on neptunium, and their order, may be quite different, or they may vanish.", "r²SCAN puts the filled 5f levels of neptunium too high and the empty ones too low, so the real gap may be much wider than r²SCAN's.", "With spin–orbit coupling a gap in r²SCAN+rVV10 is usually too narrow, so it needn't be nearer the real one than the gap without.", "r²SCAN+rVV10 can choose the wrong magnetic order, or give one to a crystal that really has none."], "values": {"sites": {"Np": {"isomer_shift_mm_per_s": -45, "quadrupole_coupling_mm_per_s": null}}}, "structure": {"cell": {"a": 13.367, "b": 4.102, "c": 7.796, "beta": 118.85}, "sites": [["Cs", "4i", 0.1753, 0, 0.6882], ["Np", "2a", 0, 0, 0], ["O", "4i", 0.1487, 0, 0.0609], ["S", "4i", 0.4599, 0, 0.7472]], "relaxed_in": "r²SCAN+rVV10", "starting_structure": "a calculated one from the Alexandria database"}, "ground_state": {"method": "r²SCAN+rVV10", "program": "dft", "energy_above_hull_meV_per_atom": 47, "magnetic_order": "antiferromagnetic"}, "notes_on_the_results": {"notes": ["At Np the calculation gives a quadrupole coupling eQVzz of +120.90 mm/s, from Vzz = +61.8 towards a neighbouring O and η = 0.62, with Vzz in 10²¹ V/m².", "No quadrupole coupling is given as a value, since the f shell may be partly filled, and this calculation can't be relied on for which of its orbitals are filled.", "No hyperfine field is given, since at Np it usually comes mostly from the 5f electrons' orbital moment, which needs spin–orbit coupling."]}, "run_times": {"this_property": ["r²SCAN+rVV10 single point with electric field gradients (14 atoms, 144 k-points, spin-polarised, 800 eV cutoff): 8.1 min on 16 vCPUs (AMD EPYC)."]}}